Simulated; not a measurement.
{"formula": "Pu2Al3Ge", "space_group": "R-3m", "property": "Bader charges", "method": {"name": "r²SCAN, with Bader's analysis of the density", "program": "our DFT code", "known_error": "In our tests on over 100 crystals, our DFT code's and VASP's mean charges of an element differed by 0.01 e in the median, and by about 0.3 e at most, in perchlorates, where our DFT code's match a calculation with all the electrons."}, "notes": ["Sites are numbered by element in the order of the structure's list, and are given only where an element's atoms differ by 0.05 e or more.", "A range is over the atoms of one site, which the magnetic order or its distortion makes unlike.", "A Bader charge is not an oxidation state: in a salt it's usually smaller, and in an alloy it also counts how the atoms share the space.", "Our own script averages the atoms' charges, and gives any maximum of the density on a bond between two like atoms of a non-metal or metalloid to those atoms.", "Electrons between the atoms, as in an electride, count as an atom's unless the density has a maximum there.", "The values leave out spin–orbit coupling.", "The remaining notes are on the crystal's structure and ground state.", "A partly filled 5f shell has several states in r²SCAN, and a calculation can end in one that is up to 0.1 eV per atom above the lowest, with another gap and another ranking of the magnetic orders. In our tests, r²SCAN's volumes for metals with moments on plutonium ran from 6% too small to 10% too large.", "The ground state's moments on plutonium are the spins alone, without the orbital moments that spin–orbit coupling brings. The real moments on plutonium, and their order, may be quite different, and in many such metals they vanish.", "DFT can miss strong correlation in the 5f bands of plutonium, so the real states at the Fermi level may be quite different.", "r²SCAN can give a metal moments that are too large, or that the real one lacks, and can choose the wrong order."], "caution": "The crystal's structure or ground state is in some doubt; see the notes after the results.", "structure": {"cell": {"a": 5.489, "c": 13.632}, "sites": [["Pu", "6c", 0, 0, 0.3767], ["Al", "9d", 0.5, 0, 0.5], ["Ge", "3a", 0, 0, 0]], "relaxed_in": "r²SCAN", "starting_structure": "a calculated one from the Alexandria database"}, "values": {"mean_charges_e": {"Pu": 0.85, "Al": 0.0, "Ge": -1.7}, "charges_of_unlike_sites_e": {"Al": {"from": -0.06, "to": 0.03}}, "mean_basin_volumes_Å3": {"Pu": 22.4, "Al": 16.4, "Ge": 24.7}}, "ground_state": {"method": "r²SCAN", "program": "our DFT code", "energy_above_hull_meV_per_atom": 0, "magnetic_order": "antiferromagnetic"}, "notes_on_the_results": {"notes": ["The remaining notes are on the crystal's structure and ground state.", "In its magnetic order, a distortion strains the crystal by up to 0.6% and shifts atoms by up to 0.01 Å, which is averaged out in the structure that is given."]}, "run_times": {"this_property": ["Our DFT code, r²SCAN single point with Bader charges (12 atoms, 392 k-points, spin-polarised): 93 s on 16 vCPUs (Intel Xeon)."]}}